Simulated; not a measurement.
{"formula": "TaMoZn4", "space_group": "F-43m", "property": "relaxed structure and formation energy", "method": {"name": "r²SCAN", "program": "dft", "known_error": "On alloys and other crystals with few anions or none in our tests, it missed measured formation enthalpies by 0.05 eV per atom and volumes by 1.5% on average. Its competing phases and elements may have used any of our builds. Put on one zero, their energies agreed within 0.13 meV per atom in nine of ten, but about one magnetic run in fifty ended in another state."}, "notes": ["A learned potential took the relaxation's first steps, and DFT finished it. No distortion of lower symmetry was looked for, except any that an order of spins or orbitals brings, so the crystal may be unstable against one.", "The values with spin–orbit coupling rest on a further run, with no atom moved. All the others leave it out.", "The hull is built from a list of measured and predicted phases of these elements, in the same method. Most of those were relaxed by a learned potential and then loosely by DFT, which in a few left the potential's cell as it was.", "In our tests the cohesive energies of 22 transition metals missed by 0.4 eV per atom on average, and a compound carries its elements' errors in proportion.", "The states at the Fermi level are averaged over about 0.1 eV.", "The formation energy is relative to bcc Ta, bcc Mo and hcp Zn.", "Our list of phases has no other structure of this formula, so none was compared."], "values": {"formation_energy_eV_per_atom": -0.135, "energy_above_hull_meV_per_atom": 0, "cohesive_energy_eV_per_atom": 3.38, "band_gap_eV": 0.0, "states_at_fermi_level_per_eV_per_atom": 0.4, "unenhanced_sommerfeld_coefficient_mJ_per_K2_per_mol_of_atoms": 0.95, "density_g_per_cm3": 10.59, "volume_Å3_per_atom": 14.07, "magnetic_order": "none", "formation_energy_with_spin_orbit_eV_per_atom": -0.135, "band_gap_with_spin_orbit_eV": 0.0, "states_at_fermi_level_with_spin_orbit_per_eV_per_atom": 0.4, "dimensions_of_bonding": 3, "is_polar": false, "nearest_neighbours_Å": {"Zn–Zn": 2.45, "Mo–Zn": 2.89, "Ta–Zn": 2.89}, "neighbours": {"Ta": "12 Zn at 2.89 Å and 4 Mo at 3.02 Å", "Mo": "12 Zn at 2.89 Å and 4 Ta at 3.02 Å", "Zn": "6 Zn (3 at 2.45 and 3 at 2.47 Å), 3 Mo at 2.89 Å and 3 Ta at 2.89 Å [icosahedron]"}, "lowest_mixture_of_other_formulas": [{"formula": "Ta3MoZn8", "space_group": "P3m1", "share_of_atoms": 0.609, "formation_energy_eV_per_atom": -0.153, "structure_is_by_analogy": true}, {"formula": "MoZn3", "space_group": "Pm-3m", "share_of_atoms": 0.348, "formation_energy_eV_per_atom": -0.078, "structure_is_from": "OQMD"}, {"formula": "TaMo2", "space_group": "I4/mmm", "share_of_atoms": 0.043, "formation_energy_eV_per_atom": -0.182, "structure_is_from": "OQMD"}], "energy_above_that_mixture_meV_per_atom": -7}, "structure": {"cell": {"a": 6.963}, "sites": [["Ta", "4a", 0, 0, 0], ["Mo", "4c", 0.25, 0.25, 0.25], ["Zn", "16e", 0.6246, 0.6246, 0.6246]], "relaxed_in": "r²SCAN", "before_relaxation": {"source": "a calculated one from the Alexandria database", "space_group": "F-43m", "cell": {"a": 7.032}, "sites": [["Ta", "4a", 0, 0, 0], ["Mo", "4c", 0.25, 0.25, 0.25], ["Zn", "16e", 0.6246, 0.6246, 0.6246]]}}, "notes_on_the_results": {"notes": ["The relaxed crystal is itself among the listed phases, one from Alexandria.", "No lower state came from starting with parallel or opposed spins."]}, "run_times": {"relaxation_and_ground_state": ["The learned potential PET-MAD, first guess at the structure, which DFT may not use (6 atoms): 13 s on 4 vCPUs (AMD EPYC).", "r²SCAN single point, 10 runs: from 6 s (6 atoms, 7×7×7 k-mesh, light settings) to 21 s (12 atoms, 256 k-points, spin-polarised, light settings) on 4 vCPUs (AMD EPYC), summing to 1.8 min.", "r²SCAN relaxation (6 atoms, 432 k-points, 5 steps): 10 s on 4 vCPUs (AMD EPYC).", "r²SCAN single point with band energies (6 atoms, 8×8×8 k-mesh, bands at 96 k-points): 16 s on 4 vCPUs (AMD EPYC).", "r²SCAN single point with density of states (6 atoms, 6×6×6 k-mesh, 12×12×12 k-mesh for the density of states): 11 s on 4 vCPUs (AMD EPYC).", "r²SCAN+SOC single point with density of states (6 atoms, 6×6×6 k-mesh, 12×12×12 k-mesh for the density of states): 10 s on 16 vCPUs (AMD EPYC).", "Together these used 13 vCPU-minutes."]}}